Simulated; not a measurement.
{"formula": "Sr11Ru4O24", "space_group": "I4_1/a", "property": "electric field gradients and quadrupole couplings", "method": {"name": "r²SCAN", "program": "dft", "known_error": "In our tests on 74 crystals, none a known magnet or with a U, 83 quadrupole couplings lay typically 10% from the measured ones, but small ones can be far off, and in four salts with nearly degenerate d orbitals Fe's Mössbauer splittings were mostly 1.6 to 3 times too large."}, "notes": ["The gradients are for atoms at rest. Vzz is the tensor's principal value of largest size. A coupling is the size of eQVzz/h, for the isotope's tabulated quadrupole moment Q (Stone, IAEA, INDC(NDS)-0833, 2021). A site's number counts its element's sites in the structure's order.", "The remaining notes are on the crystal's structure and ground state.", "r²SCAN can choose the wrong magnetic order, or give one to a crystal that really has none."], "caution": "Some of these results are doubtful; see the notes after them.", "structure": {"origin_choice": 2, "cell": {"a": 11.669, "c": 15.93}, "sites": [["Sr", "4a", 0, 0.25, 0.125], ["Sr", "8e", 0, 0.25, 0.3616], ["Sr", "16f", 0.0252, 0.0378, 0.7183], ["Sr", "16f", 0.204, 0.0124, 0.1376], ["Ru", "8c", 0, 0, 0], ["Ru", "8d", 0, 0, 0.5], ["O", "16f", 0.0135, 0.4765, 0.1181], ["O", "16f", 0.0767, 0.4225, 0.5851], ["O", "16f", 0.096, 0.1271, 0.4766], ["O", "16f", 0.1047, 0.4377, 0.4213], ["O", "16f", 0.1142, 0.1132, 0.9975], ["O", "16f", 0.1212, 0.3827, 0.9812]], "relaxed_in": "r²SCAN", "starting_structure": "a guess, made by putting other elements into another crystal's structure, and relaxing or resizing it with learned potentials"}, "values": {"sites": {"Sr1": {"Vzz_1e21_V_per_m2": 5.84, "asymmetry": 0.06, "isotope": "87Sr", "quadrupole_coupling_size_MHz": 43.1, "highest_NQR_line_MHz": 7.18}, "Sr2": {"Vzz_1e21_V_per_m2": 3.39, "asymmetry": 0.82, "isotope": "87Sr", "quadrupole_coupling_size_MHz": 25.0, "highest_NQR_line_MHz": 3.93}, "Sr3": {"Vzz_1e21_V_per_m2": 7.06, "asymmetry": 0.86, "isotope": "87Sr", "quadrupole_coupling_size_MHz": 52.1, "highest_NQR_line_MHz": 8.14}, "Sr4": {"Vzz_1e21_V_per_m2": 6.09, "asymmetry": 0.76, "isotope": "87Sr", "quadrupole_coupling_size_MHz": 44.9, "highest_NQR_line_MHz": 7.12}, "Ru1": {"Vzz_1e21_V_per_m2": 6.01, "asymmetry": 0.86, "isotope": "101Ru", "quadrupole_coupling_size_MHz": 66.8, "highest_NQR_line_MHz": 18.1}, "Ru2": {"Vzz_1e21_V_per_m2": 14.2, "asymmetry": 0.18, "isotope": "101Ru", "quadrupole_coupling_size_MHz": 158, "highest_NQR_line_MHz": 47.0}, "O1": {"Vzz_1e21_V_per_m2": 4.21, "asymmetry": 0.61, "Vzz_axis": "towards a neighbouring Ru", "isotope": "17O", "quadrupole_coupling_size_MHz": 2.61, "highest_NQR_line_MHz": 0.736}, "O2": {"Vzz_1e21_V_per_m2": 2.22, "asymmetry": 0.64, "Vzz_axis": "towards a neighbouring Ru", "isotope": "17O", "quadrupole_coupling_size_MHz": 1.37, "highest_NQR_line_MHz": 0.385}, "O3": {"Vzz_1e21_V_per_m2": -4.73, "asymmetry": 0.79, "Vzz_axis": "at 87° to its shortest bond (to Ru)", "isotope": "17O", "quadrupole_coupling_size_MHz": 2.93, "highest_NQR_line_MHz": 0.802}, "O4": {"Vzz_1e21_V_per_m2": -5.51, "asymmetry": 0.32, "Vzz_axis": "at 88° to its shortest bond (to Ru)", "isotope": "17O", "quadrupole_coupling_size_MHz": 3.41, "highest_NQR_line_MHz": 1.0}, "O5": {"Vzz_1e21_V_per_m2": -3.51, "asymmetry": 0.25, "Vzz_axis": "at 89° to its shortest bond (to Ru)", "isotope": "17O", "quadrupole_coupling_size_MHz": 2.17, "highest_NQR_line_MHz": 0.643}, "O6": {"Vzz_1e21_V_per_m2": 7.23, "asymmetry": 0.19, "Vzz_axis": "towards a neighbouring Ru", "isotope": "17O", "quadrupole_coupling_size_MHz": 4.48, "highest_NQR_line_MHz": 1.33}}}, "ground_state": {"method": "r²SCAN", "program": "dft", "energy_above_hull_meV_per_atom": 8, "magnetic_order": "antiferromagnetic", "kind_of_order_is_decided_in_this_method": false}, "notes_on_the_results": {"notes": ["By Löwdin's projections, O3's p orbital along the axis of Vzz holds 1.70 electrons, and the two across it 1.58 each on average; O4's p orbital along the axis of Vzz holds 1.71 electrons, and the two across it 1.57 each on average; O6's p orbital along the axis of Vzz holds 1.53 electrons, and the two across it 1.70 each on average. These counts move charge from anions to cations, so they compare only between sites with like neighbours, and to about 0.03 electron. In our tests an imbalance of under 0.2 electron followed the gradient poorly.", "The gradients are those of the magnetic state, whose order, uneven filling of the orbitals or slight distortion can give a site a gradient or an asymmetry that the structure's symmetry forbids. Where it makes a site's atoms differ, the largest is given. Vzz runs from −5.51 to −5.32 at O4 and from +13.7 to +14.2 at Ru2. An NQR line leaves out the hyperfine field of that order, which would split it.", "Where the asymmetry is near 1, Vzz's sign and axis say little.", "The remaining notes are on the crystal's structure and ground state.", "The magnetic order is undecided, since the lowest states are too close to rank with confidence.", "Without a U, the gap in r²SCAN of a compound with moments on an open d shell can be several times too narrow.", "The ground state leaves out spin–orbit coupling, which is strong on Ru, and can change or remove the moments, and with them the order and any gap."]}, "run_times": {"this_property": ["r²SCAN single point with electric field gradients (78 atoms, 4×4×4 k-mesh, spin-polarised): 24 min on 16 vCPUs (AMD EPYC).", "r²SCAN single point (78 atoms, 4×4×4 k-mesh, spin-polarised): 24 min on 16 vCPUs (AMD EPYC).", "Together these used 13 vCPU-hours."]}}